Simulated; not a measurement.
{"formula": "LaRu2", "space_group": "Fd-3m", "property": "Raman spectrum", "method": {"name": "harmonic modes at Γ, from force constants by displacements in r²SCAN", "program": "The DFT code, with our own scripts for the modes and their symmetries", "known_error": "In our tests on 8 metals, half of 23 measured Raman lines were met within 2.1%, but three were 13 to 15% off; none of those crystals had an imaginary mode at Γ."}, "notes": ["The lines' areas aren't calculated.", "The magnetic order has less symmetry than the atoms, and the modes are averaged over its domains, so any splitting that it causes is left out.", "Scattering by magnons is left out.", "The k-points can move a metal's low modes far: in our tests a denser mesh raised one by half in one metal, and made a large imaginary one real in another.", "The remaining notes are on the crystal's structure and ground state.", "A real form can lie above another if it is made at high pressure or temperature. DFT can also misrank two forms, as r²SCAN puts rutile above anatase, and hcp Co above bcc."], "caution": "Some of these results are doubtful; see the notes after them.", "values": {"lines_allowed_by_symmetry": 1, "strongest_line_cm-1": null, "strongest_line_percent_of_area": null, "strongest_line_efficiency_1e-9_per_cm_per_sr": null, "total_efficiency_1e-9_per_cm_per_sr": null, "lines": [{"frequency_cm-1": 115, "symmetry": "T2g", "kinetic_energy_and_motion": "La 100%"}], "optical_modes_by_where_symmetry_allows_them": {"Raman": "T2g", "infrared": "2T1u", "neither Raman nor infrared": "A2u + Eu + T2u"}}, "structure": {"origin_choice": 2, "cell": {"a": 7.69}, "sites": [["La", "8a", 0.125, 0.125, 0.125], ["Ru", "16d", 0.5, 0.5, 0.5]], "relaxed_in": "r²SCAN", "starting_structure": "a measured one from the Crystallography Open Database"}, "ground_state": {"method": "r²SCAN", "program": "dft", "energy_above_hull_meV_per_atom": 62, "magnetic_order": "antiferromagnetic", "kind_of_order_is_decided_in_this_method": false}, "notes_on_the_results": {"notes": ["In r²SCAN the crystal has no gap, so any laser would be in resonance.", "No strongest line or area counts as a value, since the structure is unstable as calculated.", "An imaginary frequency means that in r²SCAN the crystal would distort along that vibration. Moving the atoms along the vibration at 20i cm⁻¹ would lower the space group to I4_1md, R3m or Ima2, or further, depending on how its components are combined.", "An imaginary mode, T1u at 20i cm⁻¹, isn't Raman-active, and so isn't among the lines.", "Its harmonic spectrum, by frozen waves, has a mode of 44i cm⁻¹ at Γ, so the crystal may distort at 0 K, and all of this is for the undistorted structure. r²SCAN can invent an imaginary mode in a magnetic metal: in our test it gave a stable ferromagnet (hcp Co) a large one, in two programs.", "The remaining notes are on the crystal's structure and ground state.", "Another structure of this formula, one built by analogy with a form of LaOs₂, in space group P6_3/mmc, lies 25 meV per atom below the crystal.", "The magnetic order is undecided, since the lowest states are too close to rank with confidence. DFT often gives a metal weak moments that the real one lacks, so this one's may not be real.", "In its magnetic order, a distortion strains the crystal by up to 2.2%, which is averaged out in the structure that is given.", "The ground state leaves out spin–orbit coupling, which is strong on Ru, and can change or remove the moments, and with them the order and any gap."]}, "run_times": {"this_property": ["r²SCAN finite-difference Γ-point phonons with their ground state (12 atoms, 500 k-points, spin-polarised): 13 min on 16 vCPUs (AMD EPYC)."]}}